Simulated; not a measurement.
{"formula": "C8H24Cu5N34", "space_group": "P-1", "property": "effective masses", "method": {"name": "r²SCAN+rVV10 without spin–orbit coupling or phonons, as the bare bands' conductivity masses, averaged over each edge's carriers at 300 K", "program": "The DFT code and BoltzTraP2 26.3.1"}, "notes": ["A carrier's mass is the harmonic mean over directions.", "The distance to the next band is the least at one k-point, among the states within 0.1 eV of the edge.", "The moments are held in their order, which a real crystal may have lost at 300 K. Another order, even of nearly the same energy, can halve or double a heavy mass.", "Values are capped at 50 mₑ. A heavier mass is only rough, and the interpolation's noise can make it far too light.", "The remaining notes are on the crystal's structure and ground state.", "r²SCAN makes azides too stable beside N₂. So an azide can seem stable though the real one would release energy by giving off N₂.", "Without a U, the gap in r²SCAN+rVV10 of a compound with moments on an open d shell can be several times too narrow.", "r²SCAN+rVV10 can choose the wrong magnetic order, or give one to a crystal that really has none."], "caution": "Some of these results are doubtful; see the notes after them.", "structure": {"cell": {"a": 7.543, "b": 9.247, "c": 11.048, "alpha": 112.08, "beta": 91.33, "gamma": 94.96}, "sites": [["Cu", "1a", 0, 0, 0], ["Cu", "2i", 0.3098, 0.6344, 0.1797], ["Cu", "2i", 0.3595, 0.9031, 0.0543], ["C", "2i", -0.0071, 0.6828, 0.3237], ["C", "2i", 0.1506, 0.751, 0.4212], ["C", "2i", 0.2798, 0.5021, 0.3742], ["C", "2i", 0.4677, 0.746, 0.4534], ["N", "2i", 0.0524, 0.6717, 0.194], ["N", "2i", 0.139, 0.9844, 0.149], ["N", "2i", 0.1524, 0.074, 0.2624], ["N", "2i", 0.1675, 0.1534, 0.371], ["N", "2i", 0.1947, 0.8906, 0.9044], ["N", "2i", 0.1904, 0.7807, 0.802], ["N", "2i", 0.1944, 0.6767, 0.7045], ["N", "2i", 0.1895, 0.277, 0.0438], ["N", "2i", 0.2414, 0.0609, 0.7137], ["N", "2i", 0.2713, 0.5868, 0.9886], ["N", "2i", 0.3057, 0.6617, 0.3725], ["N", "2i", 0.3227, 0.2267, 0.0528], ["N", "2i", 0.3682, 0.5154, 0.9109], ["N", "2i", 0.3877, 0.0886, 0.7536], ["N", "2i", 0.4555, 0.4462, 0.8267], ["N", "2i", 0.4535, 0.1706, 0.0688], ["N", "2i", 0.4568, 0.8816, 0.2104], ["H", "2i", 0.0225, 0.4153, 0.8798], ["H", "2i", 0.0562, 0.4343, 0.6829], ["H", "2i", 0.038, 0.7729, 0.1791], ["H", "2i", 0.1154, 0.2427, 0.6473], ["H", "2i", 0.1204, 0.7515, 0.5175], ["H", "2i", 0.1897, 0.8723, 0.4322], ["H", "2i", 0.1625, 0.4361, 0.3127], ["H", "2i", 0.2632, 0.509, 0.4743], ["H", "2i", 0.3965, 0.4417, 0.3363], ["H", "2i", 0.4181, 0.3176, 0.5848], ["H", "2i", 0.4535, 0.7556, 0.5546], ["H", "2i", 0.4888, 0.8632, 0.4518]], "relaxed_in": "r²SCAN+rVV10", "starting_structure": "a measured one from the Crystallography Open Database"}, "values": {"electron_mass_mₑ": "over 50", "electron_masses_by_direction_mₑ": {"along a": 40, "at 5° from [011]": "over 50", "at 11° from [01−1]": "over 50"}, "electron_mass_within_layers_mₑ": "over 50", "electron_density_of_states_mass_mₑ": 11, "effective_density_of_conduction_states_at_300_K_per_cm3": 9.2e+20, "distance_to_the_next_conduction_band_of_its_spin_eV": 0.07, "hole_mass_mₑ": "over 50", "hole_masses_by_direction_mₑ": {"along a": "over 50", "at 8° from b": "over 50", "at 5° from the normal to the ab plane": "over 50"}, "hole_mass_within_layers_mₑ": "over 50", "hole_density_of_states_mass_mₑ": 11, "effective_density_of_valence_states_at_300_K_per_cm3": 8.6e+20, "distance_to_the_next_valence_band_of_its_spin_eV": 0.13}, "ground_state": {"method": "r²SCAN+rVV10", "program": "dft", "energy_above_hull_meV_per_atom": 376, "magnetic_order": "antiferromagnetic", "kind_of_order_is_decided_in_this_method": false}, "notes_on_the_results": {"notes": ["Electrons: 40.4 mₑ along a, 1400 at 5° from [011] and over 100000 at 11° from [01−1], with a harmonic mean of 120. Within the layers the mass runs from 40.4 mₑ along a to 7000 at 5° from b, with a harmonic mean of 80, or 44.7 with the heavier counted as 50. Their density-of-states mass, with all bands and valleys, is 11.1 mₑ. At the edge's own wavevector, the next band of its spin lies 0.07 eV higher. Among the states within 0.1 eV of the edge, that vertical distance is no smaller.", "Holes: 53 mₑ along a, 810 at 8° from b and 3100 at 5° from the normal to the ab plane, with a harmonic mean of 150. Within the layers the mass runs from 53 mₑ along a to 810 at 6° from b, with a harmonic mean of 100. Their density-of-states mass, with all bands and valleys, is 10.6 mₑ. At the edge's own wavevector, the next band of its spin lies 0.15 eV lower. Among the states within 0.1 eV of the edge, that vertical distance falls to about 0.13 eV.", "The gap of these bands, 0.94 eV, is well under HSE06's, 2.56, but HSE06 can overstate the gaps of such compounds, so either may be the nearer.", "The magnetic cell is twice as large as the crystal's primitive cell. That folds the bands, so the next band can be the same one, brought from another wavevector.", "The remaining notes are on the crystal's structure and ground state.", "Its volume ends 6% smaller than in the measured structure from which it began. The calculation leaves out thermal and zero-point expansion.", "The magnetic order is undecided, since the lowest states are too close to rank with confidence.", "The gap depends on the order: in r²SCAN+rVV10 and on the same k-points, another state, with a net moment of 1.0 μB per formula unit, has a gap that is 0.08 eV wider."], "on_the_method": {"known_error": "We have no test on magnets or on bands as narrow as its electrons' and holes', whose masses depend strongly on the functional, and whose real carriers often hop as small polarons."}}, "run_times": {"this_property": ["r²SCAN+rVV10 single point with band energies, 6 runs (142 atoms, 32 k-points, spin-polarised): from 2.0 min (bands at 24 k-points) to 9.2 min (bands at 160 k-points) on 16 vCPUs (AMD EPYC), summing to 38 min.", "BoltzTraP2, band interpolation and Boltzmann transport (142 atoms, 26 bands, 22 irreducible k-points): 4 s on 4 vCPUs (AMD EPYC).", "Together these used 10 vCPU-hours."]}}